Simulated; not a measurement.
{"title": "Diffusion of Sn through NiAl, by Ni vacancies", "series": ["Guests in NiAl, on the Ni site", "Sn in intermetallic compounds, on a host atom's site"], "method": "Plane-wave PAW DFT in our DFT code, in a neutral periodic cell of the ideal crystal, of fixed size, at 0 K, with no zero-point energy or spin–orbit coupling. The learned potential PET-OMat-S 1.0 proposed starting structures, and gives none of the values. r²SCAN relaxed them with quicker settings: a 2×2×2 k-mesh, a smearing of 0.2 eV, coarser grids, larger cores for a host's late metals, and plane waves that fade out around 390 eV. r²SCAN's energies are single points at those structures, on a 6×6×6 mesh (interpolated from a coarser one) with that cutoff at 510 eV and a search for lower electronic and magnetic states, and are extrapolated from a smearing of 0.1 eV to none. PBEsol, RPBE and optB86b-vdW gave single points on the coarse mesh, with spin only where r²SCAN has moments and with those structures stretched to each one's own lattice, and take r²SCAN's correction for the mesh.", "search": "The potential found 6 forms and tried 45 paths between them. r²SCAN then made 7 relaxations, screened the saddles that could matter by single points, and made 4 climbing-image elastic bands, from bent starts. No saddle's vibrations were calculated. The search allows one vacancy, within 5.2 Å of the guest, and at most one host atom on a wrong site, so it leaves out clusters of vacancies. This is diffusion through the perfect lattice, while in a real film grain boundaries are often much faster.", "definitions": "The migration barrier is the highest saddle of the lowest path found on which the guest can travel without end, over the defect's lowest form. The pair has to travel as a whole, so the vacancy must also get round the guest, or leave it and come back. A binding energy is positive where the two attract. The activation energies are the highest saddle over the lone guest on its site, with and without the cost of making the vacancy, and hold at low temperature while few guests are paired. But where a vacancy costs less than the binding energy, most guests on these sites are paired in equilibrium, so the one with equilibrium vacancies counts from the pair, and equals the migration barrier. Clusters aren't allowed for. A guest that prefers another sort of site has to pay that difference too. A removed host atom goes to a reservoir at either of two limits. Each is where the host meets that pure element (face-centred cubic Ni; face-centred cubic Al) or, if that comes first, where the other element's vacancies cost nothing. Each method has its own limits, which are named as in r²SCAN. These are outer bounds, which ignore antisites, the host's other compounds and any that the guest would form. A relaxation volume is by how much the defect would swell a free crystal, and directions are on the conventional cell's three axes.", "known_errors": "Against measurements, the main method's activation energies with equilibrium vacancies, taken at a pure element's chemical potential or midway between the two and not at these records' narrower limits, were 51% off on average (2.25 eV, and at worst 101% too high, for Mo in MoSi₂) for 10 cases in TiC, ZrC, NbC, NiAl, MoSi₂, TiSi₂, CoSi₂ and TiN, and 9 were too high. That misses our mark for the values. The other functionals erred alike. The cell's size and the search's limits explain a part. The rest, which wasn't tested, is probably that real samples are off stoichiometry, and diffuse by clusters of defects or along boundaries. So diffusion in a real film may be many decades faster. The barrier wasn't checked apart from the other terms. In tests, a final mesh 1.6 times as dense moved 9 barriers by 0.01 eV on average (0.4% of their size, and 0.03 eV at most), and 21 vacancies' formation energies by 0.03 eV on average (1.4% of their size, and 0.13 eV at most). Cells of twice the size moved 14 barriers by 0.09 eV on average (3.0% of their size, and 0.39 eV at most), and 12 vacancies' formation energies by 0.07 eV on average (2.3% of their size, and 0.29 eV at most). VASP in our DFT code's place moved 7 barriers by 0.01 eV on average (0.3% of their size, and 0.02 eV at most), and 4 vacancies' formation energies by 0.01 eV on average (0.3% of their size, and 0.02 eV at most). The search can miss a lower path or form. Of 53 routes that a test searched again, twice as hard and with other potentials, 4 ended with a saddle or a resting form over 0.1 eV lower, and 2 with one that much higher, by up to 23% of the barrier. Binding energies are less sure in proportion. The denser mesh moved 7 of them by 0.03 eV on average (9% of their size, and 0.06 eV at most), and the larger cells moved 10 by 0.04 eV (10%, and 0.14 eV at most).", "doubts": ["Some of these results are doubtful; see the notes after them."], "host": {"name": "NiAl", "structure": "CsCl type", "space_group": "Pm-3m (221)", "r²SCAN lattice constants, Å": [2.864, 2.864, 2.864], "r²SCAN bulk modulus, GPa": 176, "supercell": "108 sites, at least 12.15 Å from their images", "formation energy, eV per atom": {"r²SCAN": -0.67, "PBEsol": -0.67, "RPBE": -0.64, "optB86b-vdW": -0.66}, "r²SCAN mean Bader charges, e": {"Ni": -1.94, "Al": 1.94}, "r²SCAN chemical potentials, in eV from the pure elements'": {"Ni-rich": {"Ni": 0.0, "Al": -1.34}, "Al-rich (where Ni vacancies cost nothing)": {"Ni": -1.06, "Al": -0.29}}}, "values": {"migration barrier, eV": {"r²SCAN": 2.69, "PBEsol": 2.55, "RPBE": 2.33, "optB86b-vdW": 2.4}, "vacancy's formation energy, eV": {"against pure Ni": {"r²SCAN": 1.06, "PBEsol": 1.12, "RPBE": 1.04, "optB86b-vdW": 1.06}, "Ni-rich": {"r²SCAN": 1.06, "PBEsol": 1.12, "RPBE": 1.04, "optB86b-vdW": 1.06}, "Al-rich (where Ni vacancies cost nothing)": {"r²SCAN": 0.0, "PBEsol": 0.0, "RPBE": 0.0, "optB86b-vdW": 0.0}}, "activation energy with equilibrium vacancies, eV": {"Ni-rich": {"PBEsol": 3.04, "RPBE": 2.78, "optB86b-vdW": 2.87}, "Al-rich (where Ni vacancies cost nothing)": {"r²SCAN": 2.69, "PBEsol": 2.55, "RPBE": 2.33, "optB86b-vdW": 2.4}}, "r²SCAN binding energy of a pair 4.96 Å apart, partly with the quicker settings, eV": 0.2, "the path's highest hop that moves the guest": {"in which": "an atom of Al moves 2.4 Å and the guest moves 2.27 Å", "its top over the lowest pair, eV": {"r²SCAN": 1.49, "PBEsol": 1.33, "RPBE": 1.19, "optB86b-vdW": 1.26}}, "directions": "That barrier is for travel in all three dimensions."}, "rates": {"about": "Each is log₁₀ of a rate in s⁻¹, as ν exp(−E/kT) with that functional's energy. ν is 4.9 THz, the frequency in a sine-shaped well of the limiting hop's r²SCAN height, length and mass. That leaves out the entropy and the number of equivalent hops, which can add two or more decades, and an error of 0.1 eV is 0.75 decades at 400 °C.", "one pair's passages over the highest saddle": {"100 °C": {"r²SCAN": -23.6, "PBEsol": -21.8, "RPBE": -18.7, "optB86b-vdW": -19.8}, "400 °C": {"r²SCAN": -7.4, "PBEsol": -6.4, "RPBE": -4.7, "optB86b-vdW": -5.3}, "800 °C": {"r²SCAN": 0.1, "PBEsol": 0.7, "RPBE": 1.8, "optB86b-vdW": 1.4}}}, "the lowest form, in r²SCAN": {"form": "The guest is on a site of Al, 0.3 Å from its centre. Empty or shared site: Ni (2.2 Å from the guest). An atom of Al (2.8 Å from the guest) stands on a site of Ni.", "guest's nearest atoms' distances, Å": {"Ni": [2.51, 2.52, 2.52, 2.61, 2.61, 2.61], "Al": [2.78, 2.78, 2.78, 2.78, 3.13, 3.13, 3.14]}, "guest's Bader charge, e": -0.22, "guest's Bader volume, Å³": 19.4, "guest's moment, μB": 0.0, "relaxation volume, Å³": 10.6, "atoms around the guest (x y z from it, Å)": "Ni 1.32 -1.32 1.69; Ni 1.31 1.69 -1.32; Ni -1.69 -1.32 -1.32; Ni -1.63 1.63 -1.22; Ni -1.63 -1.22 1.63; Ni 1.22 1.63 1.63; Al 2.77 0.18 0.18; Al -0.18 -2.77 0.18; Al -0.18 0.18 -2.77; Al -1.61 1.61 1.60; Al -0.11 0.11 3.13; Al -3.13 0.11 0.11; Al -0.11 3.13 0.11"}, "the highest saddle, in r²SCAN": {"on a hop in which": "an atom of Ni moves 3.04 Å", "that atom's nearest atoms' distances, Å": {"Al": [2.09, 2.29, 2.3], "Sn": [2.41]}, "guest's nearest atoms' distances, Å": {"Ni": [2.41, 2.58, 2.58, 2.59, 2.6, 2.6], "Al": [2.71, 2.86, 2.86, 2.87, 2.98, 3.09, 3.09]}, "guest's moment, μB": 0.0, "relaxation volume, Å³": 17.2, "atoms around the guest (x y z from it, Å)": "Ni -0.05 -1.69 -1.72; Ni 1.43 1.67 -1.34; Ni 1.43 -1.34 1.67; Ni 1.37 1.55 1.55; Ni -1.55 1.66 -1.27; Ni -1.55 -1.27 1.67; Al -1.55 1.57 1.57; Al 2.85 0.12 0.12; Al -0.07 -2.85 0.27; Al -0.07 0.29 -2.86; Al -2.98 0.03 0.04; Al 0.01 0.07 3.08; Al 0.01 3.09 0.07"}, "path": {"about": "Energies here are r²SCAN's with the quicker settings, over form A, which is the lowest with the final ones. These hops can be repeated without end, and each round advances the guest by 2.03 Å along [1 1 0] on average.", "forms": {"A": {"energy, eV": 0.0, "form": "The guest is on a site of Al, 0.3 Å from its centre. Empty or shared site: Ni (2.2 Å from the guest). An atom of Al (2.8 Å from the guest) stands on a site of Ni."}, "B": {"energy, eV": 0.08, "form": "The guest is on a site of Al, 0.2 Å from its centre. Empty or shared site: Ni (2.3 Å from the guest). An atom of Al (2.7 Å from the guest) stands on a site of Ni."}, "C": {"energy, eV": 0.67, "form": "The guest is on a site of Ni, 0.02 Å from its centre. Empty site: Ni (4.0 Å from the guest)."}}, "hops": [{"from": "A", "to": "B", "in which": "an atom of Ni moves 3.04 Å", "top, eV": 2.71}, {"from": "B", "to": "C", "in which": "an atom of Al moves 2.4 Å and the guest moves 2.27 Å", "top, eV": 1.48}, {"from": "C", "to": "B", "in which": "an atom of Al moves 2.4 Å and the guest moves 2.27 Å", "top, eV": 1.48}, {"from": "B", "to": "B", "in which": "an atom of Al moves 2.48 Å and an atom of Al moves 2.48 Å", "top, eV": 1.77}, {"from": "B", "to": "A", "in which": "an atom of Ni moves 3.04 Å", "top, eV": 2.71}]}, "notes_on_the_results": {"doubts": ["A host atom's hop limits the path, and atoms can take wrong sites well under its top. Cycles with two host atoms on wrong sites weren't tried, so the barrier is an upper bound.", "The host's atoms are arranged otherwise in the lowest pair than round the lone vacancy. The other methods take r²SCAN's choice for each, which may itself make their binding energies differ."]}, "run_times": ["r²SCAN relaxation of the perfect supercell, in our DFT code (108 atoms): 32 s on 16 vCPUs (AMD EPYC).", "r²SCAN single points at the full cutoff, on the fine mesh with a search for lower electronic states, and on the coarse mesh, in our DFT code, 6 runs (107 to 108 atoms): 1,017 to 1,939 s each on 16 vCPUs (AMD EPYC, Intel Xeon).", "single points in PBEsol, RPBE, optB86b-vdW, in our DFT code, 4 runs (107 to 108 atoms): 82 to 677 s each on 8 vCPUs (AMD EPYC).", "relaxations of a reference crystal or molecule in each functional, in our DFT code, 8 runs (1 to 4 atoms): 4 to 29 s each on 8 vCPUs (AMD EPYC).", "a search for forms and paths with the learned potential PET-OMat-S 1.0, which only proposes structures (107 atoms): 335 s on 8 vCPUs (Intel Xeon).", "a stretch of the search for the lowest path, which is many r²SCAN relaxations and elastic bands, in our DFT code (107 atoms): 1,007 s on 16 vCPUs (AMD EPYC).", "r²SCAN single points at the full cutoff, on the fine mesh with a search for lower electronic states, and on the coarse mesh, in our DFT code (107 atoms): 519 s on 32 vCPUs (AMD EPYC).", "a search for single sites' forms with the learned potential PET-OMat-S 1.0, which only proposes structures, 2 runs (107 to 108 atoms): 60 to 409 s each on 4 vCPUs (AMD EPYC).", "r²SCAN relaxations of one site, in our DFT code, 2 runs (107 to 108 atoms): 25 to 43 s each on 8 vCPUs (AMD EPYC, Intel Xeon)."]}